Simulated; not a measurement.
{"formula": "Rh2ZnAl", "space_group": "Pmma", "property": "plasma frequency and Fermi velocity", "method": {"name": "r²SCAN", "program": "The DFT code and BoltzTraP2 26.3.1", "known_error": "In our tests on 28 metals, its plasma frequencies missed the measured ones by 13% in the median and were mostly too high, most of all in the magnets Fe and FeSn, at 1.7 and 2.6 times the measured."}, "notes": ["BoltzTraP2 interpolated the bands from 832 irreducible k-points. The sums over the Fermi surface are at 300 K, without spin–orbit coupling. The plasma frequency is Drude's, unscreened. All electrons are taken to have one mean free path λ, which isn't calculated. Correlations that make electrons heavier are left out."], "structure": {"cell": {"a": 4.22, "b": 2.976, "c": 8.418}, "sites": [["Rh", "2e", 0.25, 0, 0.1206], ["Rh", "2e", 0.25, 0, 0.6317], ["Zn", "2f", 0.25, 0.5, 0.3783], ["Al", "2f", 0.25, 0.5, 0.8736]], "relaxed_in": "r²SCAN", "starting_structure": "a calculated one from the Alexandria database"}, "values": {"plasma_frequency_eV": 5.58, "rms_fermi_velocity_1e5_m_per_s": 7.63, "resistivity_times_mean_free_path_1e-16_ohm_m2": 12.4, "lowest_plasma_frequency_eV": 5.24, "highest_plasma_frequency_eV": 5.85, "resistivity_times_mean_free_path_along_best_axis_1e-16_ohm_m2": 11.0, "resistivity_times_mean_free_path_along_worst_axis_1e-16_ohm_m2": 14.3}, "ground_state": {"method": "r²SCAN", "program": "dft", "energy_above_hull_meV_per_atom": 6, "magnetic_order": "none"}, "notes_on_the_results": {"notes": ["The plasma frequency is 5.85 eV along b, 5.65 along a and 5.24 along c, with a root mean square of 5.58. On their own k-mesh, these sums have 0.27 states per eV and atom at the Fermi level.", "The resistivity times λ is 11.0 × 10⁻¹⁶ Ω m² along b, 12.5 along a and 14.3 along c, with a harmonic mean of 12.4.", "The remaining notes are on the crystal's structure and ground state.", "The crystal lies 6 meV per atom above another structure of this formula, one from OQMD in space group P4/mmm."]}, "run_times": {"this_property": ["r²SCAN single point with band energies (8 atoms, 420 k-points, bands at 138 k-points): 24 s on 4 vCPUs (Intel Xeon).", "r²SCAN single point with band energies, 4 runs (8 atoms, 420 k-points): from 5 s (bands at 336 k-points) to 23 s (bands at 832 k-points) on 16 vCPUs, summing to 61 s.", "BoltzTraP2, band interpolation and Boltzmann transport, 3 runs (8 atoms, 6 bands): from 11 s (336 irreducible k-points) to 13 s (832 irreducible k-points) on 4 vCPUs (AMD EPYC), summing to 36 s.", "Together these used 20 vCPU-minutes."]}}